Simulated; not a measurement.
{"formula": "BaAg2AlF8", "space_group": "P-1", "property": "band gap", "method": {"name": "HSE06, without phonons or spin–orbit coupling", "program": "dft", "known_error": "We have no test on such magnets, and in our tests on 44 magnetic insulators of 3d metals HSE06 missed the measured gap by 0.7 eV on average."}, "notes": ["The least direct gap is taken within one spin.", "HSE06's band edges were sought on its k-mesh, at points where the ground state's bands lie at or near their edges, and where its own levels pointed to a narrower gap. So a place that symmetry doesn't fix is usually taken from those bands, and is only rough.", "Coordinates of k are in the reciprocal axes of the conventional cell.", "The remaining notes are on the crystal's structure and ground state.", "r²SCAN can choose the wrong magnetic order, or give one to a crystal that really has none."], "caution": "The crystal's structure or ground state is in some doubt; see the notes after the results.", "values": {"band_gap_eV": 0.92, "gap_type": "indirect, but nearly direct", "valence_top_at": "near k = (0.43, 0.05, −0.18)", "conduction_bottom_at": "zone-boundary point k = (0.5, 0.5, 0)", "least_direct_gap_eV": 0.94, "least_direct_gap_at": "zone-boundary point k = (0.5, 0.5, 0)", "sizes_of_the_largest_moments_within_atomic_spheres_μB": {"Ag": 0.3, "F": 0.16}}, "structure": {"cell": {"a": 5.182, "b": 4.951, "c": 6.883, "alpha": 67.01, "beta": 85.43, "gamma": 82.66}, "sites": [["Ag", "2i", 0.4694, 0.4075, 0.2859], ["Ba", "1a", 0, 0, 0], ["Al", "1b", 0, 0, 0.5], ["F", "2i", 0.0137, 0.6785, 0.7491], ["F", "2i", 0.2252, 0.7964, 0.3793], ["F", "2i", 0.2648, 0.1222, 0.5876], ["F", "2i", 0.4591, 0.2509, 1.0147]], "relaxed_in": "r²SCAN", "starting_structure": "a calculated one from the Alexandria database"}, "ground_state": {"method": "r²SCAN", "program": "dft", "energy_above_hull_meV_per_atom": 70, "band_gap_eV": 0.3, "magnetic_order": "ferromagnetic", "kind_of_order_is_decided_in_this_method": false}, "notes_on_the_results": {"notes": ["Both edges belong to the minority spin.", "The remaining notes are on the crystal's structure and ground state.", "The crystal's relaxation moved far from the starting structure.", "The magnetic order is undecided, since the lowest states are too close to rank with confidence."]}, "run_times": {"this_property": ["HSE06 single point with band energies, 2 runs (12 atoms, 48 k-points, bands at 6 k-points, spin-polarised): 37 to 42 s each on 16 vCPUs (AMD EPYC).", "PBEsol+U single point, 2 runs (12 atoms, 18 k-points, spin-polarised): 8 to 9 s each on 4 vCPUs (AMD EPYC).", "PBEsol+U search for the lowest filling of the orbitals (12 atoms, 18 k-points, spin-polarised, light settings): 10 s on 4 vCPUs (AMD EPYC).", "Together these used 23 vCPU-minutes."]}}